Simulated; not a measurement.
{"formula": "CuTaN2", "space_group": "R-3m", "property": "surface energy and band edges", "of": {"face": "(0 1 -1 5)", "termination": "half a plane of Cu, with TaN2 at 1.07 Å beneath it as cut"}, "method": {"name": "r²SCAN on a slab, with HSE06 for the band edges that are marked so", "program": "dft", "known_error": "In our tests on ten faces, ionisation energies were on average 0.4 eV off in HSE06 and 0.8 in r²SCAN, and up to 1.1 and 1.7 too low (MgO), and seven faces' affinities 0.3 and 0.4 eV off on average, and up to 0.9 and 1.2; the surface energy is untested."}, "notes": ["The cut leaves half of one plane on each side, and a face that ends in a whole plane can have very different values.", "The slab is bare and stoichiometric. A learned potential (PET-OMat) chose its cut and starting positions, from which r²SCAN relaxed it, with its middle held. A reconstruction may have been missed.", "The values leave out spin–orbit coupling."], "caution": "Some of these results are doubtful; see the notes after them.", "values": {"surface_energy_J_per_m2": null, "ionisation_energy_eV": 4.57, "electron_affinity_eV": 3.82, "ionisation_energy_hse06_eV": 5.07, "electron_affinity_hse06_eV": 3.54, "gap_at_face_eV": 0.75, "tensile_surface_stress_averaged_over_directions_N_per_m": 0.9, "outer_atoms_move_out_from_slab_middle_A": {"Cu": -0.72}}, "structure": {"cell": {"a": 3.139, "c": 17.389}, "sites": [["Cu", "3a", 0, 0, 0], ["Ta", "3b", 0, 0, 0.5], ["N", "6c", 0, 0, 0.1061]], "relaxed_in": "r²SCAN", "starting_structure": "a calculated one from the Materials Project", "slab": {"atoms": 80, "thickness_A": 21.4, "surface_cell": {"a": 3.14, "b": 14.71, "gamma": 90.0}}}, "ground_state": {"method": "r²SCAN", "program": "dft", "energy_above_hull_meV_per_atom": 149, "magnetic_order": "none"}, "notes_on_the_results": {"notes": ["Relaxed in a learned potential, the crystal would itself distort in this face's cell. That may have lowered the surface energy by up to 0.13 J/m², so it isn't given as a value. The slab's free planes may have distorted too, so its other values are less sure.", "The cut breaks 8.7 Ta–N (2.10 Å) and 4.3 Cu–N (1.85 Å) bonds per nm², besides 8.7 Ta–Ta (3.14 Å) contacts, for the two new faces together.", "The remaining notes are on the crystal's structure and ground state.", "At its size, the gap in r²SCAN is typically 20 to 40% too narrow, by our tests, and can be under half the real one."]}, "run_times": {"this_property": ["The learned potential PET-OMat, first guess at the structure, which DFT may not use (4 atoms): 10 s on 4 vCPUs (Intel Xeon).", "The learned potential PET-OMat, screening and relaxations of candidate slabs, 3 runs (at most 128 atoms): from 62 s (1 face) to 3.0 min (12 faces) on 16 vCPUs, summing to 5.2 min.", "r²SCAN relaxation in a fixed cell, 6 runs (cell with vacuum): from 19 s (28 atoms, 24 k-points, 5 steps) to 3.0 min (80 atoms, 16 k-points, 7 steps) on 16 vCPUs, summing to 5.6 min.", "r²SCAN single point, 9 runs (cell with vacuum): from 12 s (32 atoms, 45 k-points) to 2.6 min (40 atoms, 144 k-points) on 16 vCPUs, summing to 6.6 min.", "r²SCAN single point, 7 runs: from 6 s (4 atoms, 585 k-points) to 42 s (4 atoms, 4,464 k-points) on 4 vCPUs, summing to 96 s.", "r²SCAN single point with band energies, 3 runs (cell with vacuum): from 16 s (32 atoms, 45 k-points, bands at 28 k-points) to 61 s (80 atoms, 18 k-points, bands at 23 k-points) on 16 vCPUs, summing to 2.0 min.", "r²SCAN single point with band energies, 2 runs (4 atoms, bands at 1 k-point): 3 s (432 k-points) and 4 s (400 k-points) on 4 vCPUs.", "HSE06 single point with band energies (4 atoms, 432 k-points, bands at 4 k-points): 12 s on 16 vCPUs (AMD EPYC).", "HSE06 single point, 3 runs (cell with vacuum): from 29 s (24 atoms, 18 k-points) to 2.8 min (56 atoms, 12 k-points) on 16 vCPUs (AMD EPYC), summing to 3.9 min.", "Together these used 6.4 vCPU-hours.", "These runs were for 4 cuts of its faces together."]}}